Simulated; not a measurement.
{"formula": "Ni4Rh", "space_group": "I4/m", "property": "plasma frequency and Fermi velocity", "method": {"name": "r²SCAN", "program": "The DFT code and BoltzTraP2 26.3.1", "known_error": "In our tests on 28 metals, its plasma frequencies missed the measured ones by 13% in the median and were mostly too high, most of all in the magnets Fe and FeSn, at 1.7 and 2.6 times the measured."}, "notes": ["BoltzTraP2 interpolated the bands from 1352 irreducible k-points. The sums over the Fermi surface are at 300 K, without spin–orbit coupling. The plasma frequency is Drude's, unscreened. All electrons are taken to have one mean free path λ, which isn't calculated. Correlations that make electrons heavier are left out.", "These are the figures of the magnetic order that is given, and can change much with that order.", "The remaining notes are on the crystal's structure and ground state.", "r²SCAN can give a metal moments that are too large, or that the real one lacks, and can choose the wrong order."], "caution": "The crystal's structure or ground state is in some doubt; see the notes after the results.", "structure": {"cell": {"a": 5.64, "c": 3.554}, "sites": [["Ni", "8h", 0.1958, 0.4017, 0], ["Rh", "2a", 0, 0, 0]], "relaxed_in": "r²SCAN", "starting_structure": "a calculated one from the Alexandria database"}, "values": {"plasma_frequency_eV": 5.34, "rms_fermi_velocity_1e5_m_per_s": 3.28, "resistivity_times_mean_free_path_1e-16_ohm_m2": 7.03, "lowest_plasma_frequency_eV": 5.32, "highest_plasma_frequency_eV": 5.35, "resistivity_times_mean_free_path_along_best_axis_1e-16_ohm_m2": 6.75, "resistivity_times_mean_free_path_along_worst_axis_1e-16_ohm_m2": 7.18, "spin_polarisation_of_current_percent": 15}, "ground_state": {"method": "r²SCAN", "program": "dft", "energy_above_hull_meV_per_atom": 0, "magnetic_order": "ferromagnetic"}, "notes_on_the_results": {"notes": ["The plasma frequency is 5.35 eV in the ab plane and 5.32 along c, with a root mean square of 5.34.", "The resistivity times λ is 7.18 × 10⁻¹⁶ Ω m² in the ab plane and 6.75 along c, with a harmonic mean of 7.03.", "The mean plasma frequency is 4.05 eV for the majority spin and 3.48 eV for the minority spin, which add in squares. In these sums the two spins have 0.14 and 1.01 states per eV and atom, with root-mean-square velocities of 7.20 and 2.27 × 10⁵ m/s. With one relaxation time, the current's spin polarisation is 15%, in favour of the majority spin.", "The remaining notes are on the crystal's structure and ground state.", "The ground state leaves out spin–orbit coupling, which is strong on Rh, and can change or remove the moments, and with them the order and any gap."]}, "run_times": {"this_property": ["r²SCAN single point with band energies, 6 runs (5 atoms, 2,048 k-points, spin-polarised): from 9 s (bands at 320 k-points) to 15 s (bands at 537 k-points) on 16 vCPUs, summing to 75 s.", "BoltzTraP2, band interpolation and Boltzmann transport, 3 runs (5 atoms): from 30 s (13 bands, 537 irreducible k-points) to 34 s (12 bands, 181 irreducible k-points) on 4 vCPUs (AMD EPYC), summing to 97 s.", "Together these used 26 vCPU-minutes."]}}